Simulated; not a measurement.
{"formula": "NaH3Se2O6", "space_group": "P2_1/c", "property": "relaxed structure and ground state", "method": {"name": "rev-vdW-DF2", "program": "VASP 6.6.1", "in_general": "The crystal is relaxed with density functional theory in VASP, a plane-wave PAW code, using rev-vdW-DF2, a nonlocal van der Waals functional, with spin. DFT starts from a learned potential's guess (PET-MAD or PET-OMat) where that lies near the starting structure, and from the starting structure too where the guess goes far. A few collinear magnetic orders are tried wherever a moment survives, and the relaxation keeps the starting symmetry unless such an order lowers it. All this is at 0 K, for perfectly ordered crystals, without zero-point energy, spin–orbit coupling or a Hubbard U. VASP gives the energies, forces and stresses, and our own optimiser moves the atoms and the cell, with the stress corrected for the finite cutoff.", "caveats": ["In the real crystal, each H lies in one of two places at random. Here a third of them lie midway between those places, and the rest in one of them."]}, "structure": {"cell": {"a": 5.767, "b": 4.801, "c": 11.619, "beta": 118.51}, "sites": [["Na", "2a", 0, 0, 0], ["H", "2b", 0.5, 0, 0], ["H", "4e", 0.2716, 0.0407, 0.6687], ["Se", "4e", 0.3256, 0.6081, 0.8314], ["O", "4e", 0.1321, 0.7075, 0.1943], ["O", "4e", 0.3388, 0.6886, 0.4585], ["O", "4e", 0.3514, 0.2124, 0.6466]], "relaxed_in": "rev-vdW-DF2", "starting_structure": "a calculated one from the Materials Cloud three-dimensional crystals database, as copied in the data set Massive Atomic Diversity", "before_relaxation": {"space_group": "P2_1/c", "cell": {"a": 5.742, "b": 4.739, "c": 11.572, "beta": 118.09}, "sites": [["Na", "2a", 0, 0, 0], ["H", "2b", 0.5, 0, 0], ["H", "4e", 0.2693, 0.029, 0.672], ["Se", "4e", 0.331, 0.6072, 0.8315], ["O", "4e", 0.1386, 0.7033, 0.1956], ["O", "4e", 0.3416, 0.6914, 0.4582], ["O", "4e", 0.3522, 0.2077, 0.6484]]}}, "values": {"volume_Å3_per_atom": 11.78, "density_g_per_cm3": 3.29, "formation_energy_eV_per_atom": -1.082, "band_gap_eV": 4.07, "least_direct_gap_eV": 4.25, "magnetic_order": "none"}, "notes_on_the_results": {"notes": ["Relaxed NaH₃Se₂O₆: space group P2_1/c, 24 atoms in the primitive cell, 11.78 Å³ per atom, 3.29 g/cm³", "Neighbours: Na has 6 O (2 at 2.37, 2 at 2.40 and 2 at 2.45 Å) [NaO₆ octahedron, angles 82 to 98°]. H1 has 2 O at 1.22 Å (180° apart). H2 has 1 O at 1.03 Å, and faces 1 O at 1.54 Å (O–H···O 176°). Se has 3 O (1 at 1.69, 1 at 1.74 and 1 at 1.83 Å) [SeO₃ trigonal pyramid]. O1 has 1 H at 1.54 Å on another atom, 1 Se at 1.69 Å and 1 Na at 2.45 Å. O2 has 1 H at 1.22 Å, 1 Se at 1.74 Å and 1 Na at 2.40 Å. O3 has 1 H at 1.03 Å, 1 Se at 1.83 Å and 1 Na at 2.37 Å.", "Formation energy: −1.082 eV per atom, from bcc Na (space group Im-3m), H₂ molecules, trigonal Se (space group P3_121) and O₂ molecules.", "Magnetism: no moments survive from a start with parallel spins.", "Band gap (rev-vdW-DF2): 4.07 eV, indirect, from Γ to a point near k = (0.5, 0.14, 0). The least direct gap is 4.25 eV, at a point near k = (0.5, 0.19, 0). Here k is in the reciprocal axes of the conventional cell."]}, "run_times": {"this_calculation": ["The learned potential PET-MAD, first guess at the structure, which DFT may not use (24 atoms): 14 s on 4 vCPUs (AMD EPYC).", "VASP, rev-vdW-DF2 single point, 2 runs (24 atoms): 52 s (18 k-points, spin-polarised, light settings) and 95 s (72 k-points) on 32 vCPUs.", "The learned potential PET-OMat, finite-difference Hessian to precondition DFT's relaxation (24 atoms): 14 s on 4 vCPUs (AMD EPYC).", "VASP, rev-vdW-DF2 relaxation (24 atoms, 18 k-points, 6 steps): 3.3 min on 32 vCPUs (AMD EPYC).", "VASP, rev-vdW-DF2 single point with band energies (24 atoms, 36 k-points, bands at 153 k-points): 3.2 min on 32 vCPUs (Intel Xeon).", "Together these used 4.8 vCPU-hours."]}}